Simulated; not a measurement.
{"property": "binding energies and charge levels of a defect pair", "host": "zinc-blende ZnS", "formula": "ZnS", "space_group": "F-43m", "defect": "Na on a site of Zn next to a vacancy of S", "symbol": "Na_Zn–v_S", "method": "The defects' values and the gaps are calculated by DFT, and not measured. The main ones are the hybrid HSE06's, with r²SCAN's beside them where those were obtained. The program is the DFT code (and for some runs version 0.2.0), a plane-wave PAW code, at 420 eV, with one mean-value k-point in each supercell. In every functional the cell is held at r²SCAN's lattice, and the host's sites and the distances between them are r²SCAN's. At each charge r²SCAN relaxed many starts in the small cell (sites, bonds made or broken, spins and random moves), and the best of those in the main cell. HSE06 then relaxed the best few at the charges that might be stable, with further starts where a carrier might settle on one atom. Charged cells have Kumagai and Oba's correction (Phys. Rev. B 89, 195205), by our own code, with the static permittivity. Band edges are the perfect crystal's in the same functional, a hybrid's from a coarse mesh plus r²SCAN's change to a fine one, and they aren't shifted to the measured gap. As a check of the size, r²SCAN's lowest structures were relaxed again in the large cell. There is no spin–orbit coupling, dispersion term or vibrational energy. Each run's spin is collinear and fixed. Open shells with no net spin were tried only on dangling bonds in a covalent crystal, or where some moments had turned over by themselves. Holes on separate anions were mostly tried only with parallel spins, so their net spin is undecided.", "known_error": "Against 60 measured levels of pairs, most of them in Si and none a deep one in an oxide, this method's HSE06 missed by 0.09 eV on average and by at most 0.42, so close levels or spins may be in the wrong order, and 14 of the 60 came out metastable or at or beyond a band's edge. Against 18 measured binding energies HSE06 missed by 0.21 eV on average and by at most 0.74, nearly always binding too strongly. Other functionals' values weren't checked against measurements. Levels in wide-gap oxides and nitrides are probably less sure, since they move with the share of exact exchange. The large cell moved about 95% of r²SCAN's levels and bindings by 0.09 eV or less, though it tends to move a layered host's further. Searching 61 defects again, with three times the random moves, found a lower state in HSE06 for 5 of them, by 0.2 to 0.5 eV, and at 7 of 183 stable charges.", "definitions": "The two parts are nearest neighbours of their kinds of site, and an interstitial lies beside its partner or on an atom beside it. A binding energy is the separate parts' energy less the pair's, so it's positive where they attract. At a fixed charge the parts share it in the cheapest way that their counted states allow, which may leave a hole (h⁺) or an electron (e⁻) to the crystal. At a given Fermi level each has its own stable charge, and electrons come and go at that level. A neutral defect is the lowest of its neutral state and its charged ones with their carriers given to the crystal, at the band's edge or self-trapped. Each charge has the lowest sites, shape and spin that were found for it, so a level may join states on unlike sites. Levels are thermodynamic. Stable charges, structures and unlabelled values are HSE06's. A level at or just beyond an edge is of a localised state, and may lie inside the real gap, above all where HSE06's is too narrow. Another functional's values are for the same charges, from its own valence band, and may lie outside its own gap. They're left out where no such state was obtained in it, or its lowest isn't counted. A state isn't counted if a carrier has over 30% of its weight spread on the far half of the atoms, so shallow, hydrogen-like levels are missing, and such a donor or acceptor shows as charged across the gap. Nor is one in which the host breaks down at an extreme charge, by joining its anions with more holes than the parts bring or by further atoms leaving their sites, though most that have a milder charge's shape do count, as do most pairs with v_O at +2. Such states weren't searched in full. A state's energy is its cell's less the perfect cell's, with its electrons exchanged at the valence band's top and no reservoir for its atoms. Its nearest atoms are in Å from its middle. An atom's moment is the spin in its share of the cell, which can be a neighbour's dangling bond's. A small v is a vacancy.", "notes_with_values_in_HSE06_unless_they_name_another_method": ["Some of these results are doubtful; see the notes after them."], "band_gap_eV": {"HSE06": 3.37, "r2SCAN": 2.7}, "binding_energies": {"at_fixed_charge": [{"reaction": "Na_Zn(-1) + v_S(+2) → Na_Zn–v_S(+1)", "binding_eV": {"HSE06": 1.41, "r2SCAN": 1.4, "r2SCAN_in_the_large_cell": 1.38}}, {"reaction": "Na_Zn(-1) + v_S(0) → Na_Zn–v_S(-1)", "binding_eV": {"HSE06": 0.84, "r2SCAN": 0.84, "r2SCAN_in_the_large_cell": 0.82}}], "by_fermi_level_in_HSE06": [{"fermi_level": "the valence band's top", "reaction": "Na_Zn(-1) + v_S(+2) → Na_Zn–v_S(+1)", "binding_eV": {"HSE06": 1.41}}, {"fermi_level": "mid-gap", "reaction": "Na_Zn(-1) + v_S(0) → Na_Zn–v_S(+1) + 2 e⁻", "binding_eV": {"HSE06": 1.28}}, {"fermi_level": "the conduction band's bottom", "reaction": "Na_Zn(-1) + v_S(-2) → Na_Zn–v_S(-1) + 2 e⁻", "binding_eV": {"HSE06": 0.33}}], "between_neutral_defects_in_HSE06": {"binding_eV": {"HSE06": 2.43}, "with_their_carriers_in_the_crystal": ["Na_Zn(-1)"]}}, "stable_charges_in_HSE06": [1, -1], "charge_transition_levels": [{"transition": "(+1/-1)", "above_valence_band_eV": {"HSE06": 1.91, "r2SCAN": 1.45, "r2SCAN_in_the_large_cell": 1.44}, "below_conduction_band_in_HSE06_eV": 1.47}], "levels_of_metastable_charges_between": [{"transition": "(+1/0)", "above_valence_band_eV": {"HSE06": 2.22, "r2SCAN": 1.74}, "below_conduction_band_in_HSE06_eV": 1.15}, {"transition": "(0/-1)", "above_valence_band_eV": {"HSE06": 1.59, "r2SCAN": 1.16}, "below_conduction_band_in_HSE06_eV": 1.78}], "parts_alone": {"Na_Zn": {"stable_charges_in_HSE06": [-1], "charge_transition_levels": []}, "v_S": {"stable_charges_in_HSE06": [2, 0, -1, -2], "charge_transition_levels": [{"transition": "(+2/0)", "above_valence_band_eV": {"HSE06": 1.62, "r2SCAN": 1.17, "r2SCAN_in_the_large_cell": 1.16}, "below_conduction_band_in_HSE06_eV": 1.75}, {"transition": "(0/-1)", "above_valence_band_eV": {"HSE06": 3.1, "r2SCAN": 2.51, "r2SCAN_in_the_large_cell": 2.51}, "below_conduction_band_in_HSE06_eV": 0.27}, {"transition": "(-1/-2)", "above_valence_band_eV": {"HSE06": 3.14, "r2SCAN": 2.54, "r2SCAN_in_the_large_cell": 2.55}, "below_conduction_band_in_HSE06_eV": 0.24}], "levels_of_metastable_charges_between": [{"transition": "(+2/+1)", "above_valence_band_eV": {"HSE06": 2.04, "r2SCAN": 1.58, "r2SCAN_in_the_large_cell": 1.58}, "below_conduction_band_in_HSE06_eV": 1.34}, {"transition": "(+1/0)", "above_valence_band_eV": {"HSE06": 1.2, "r2SCAN": 0.76, "r2SCAN_in_the_large_cell": 0.75}, "below_conduction_band_in_HSE06_eV": 2.17}]}}, "states": [{"method": "HSE06", "charge": 1, "stable_for_fermi_levels_eV": [0.0, 1.91], "net_spin_μB": 0, "structure": "One Na lies 0.55 Å from a 4-fold site of Zn, with 3 S at 2.61 Å. A 4-fold site of S is empty, 1.79 Å from the Na.", "energy_eV": {"HSE06": 2736.373}, "of_which_Kumagai_Oba_correction_eV": 0.074, "nearest_atoms": ["Na 0.52 0.52 -0.52", "S 2.20 -0.56 -2.19", "S -0.56 2.20 -2.19", "S 2.19 2.19 0.56", "Zn -2.23 1.21 2.23", "Zn 1.21 -2.23 2.23", "Zn -2.23 -2.23 -1.21"]}, {"method": "HSE06", "charge": 0, "stable_for_fermi_levels_eV": null, "net_spin_μB": 1, "structure": "One Na lies 0.66 Å from a 4-fold site of Zn, with 3 S at 2.65 Å. A 4-fold site of S is empty, 1.67 Å from the Na. Its largest moments, in μB, are 0.19 on Zn, 0.18 on Zn, 0.18 on Zn and 0.16 on Na.", "energy_eV": {"HSE06": 2738.594}, "of_which_Kumagai_Oba_correction_eV": 0}, {"method": "HSE06", "charge": -1, "stable_for_fermi_levels_eV": [1.91, 3.37], "net_spin_μB": 0, "structure": "One Na lies 0.48 Å from a 4-fold site of Zn, with 3 S at 2.61 Å and 3 Zn at 3.17 Å. A 4-fold site of S is empty, 1.85 Å from the Na.", "energy_eV": {"HSE06": 2740.188}, "of_which_Kumagai_Oba_correction_eV": 0.2, "nearest_atoms": ["Na 0.53 0.53 -0.53", "Zn -1.71 -1.71 -0.43", "Zn -1.71 0.43 1.71", "Zn 0.43 -1.71 1.71", "S -0.56 2.21 -2.21", "S 2.21 2.21 0.57", "S 2.21 -0.57 -2.21"]}, {"method": "HSE06", "charge": -2, "stable_for_fermi_levels_eV": null, "net_spin_μB": 1, "structure": "One Na lies 0.55 Å from a 4-fold site of Zn, with 3 S at 2.62 to 2.65 Å and 3 Zn at 2.93 to 3.16 Å. A 4-fold site of S is empty, 1.78 Å from the Na. Of the host's other atoms, these have drawn together: Zn–Zn from 3.81 to 2.64 Å and Zn–Zn from 3.81 to 2.65 Å. Its largest moments, in μB, are 0.23 on Zn, 0.22 on Zn and 0.15 on Zn.", "energy_eV": {"HSE06": 2743.83}, "of_which_Kumagai_Oba_correction_eV": 0.677}], "search": {"charges_tried": [-3, -2, -1, 0, 1, 2, 3], "r2SCAN_relaxations_in_the_small_cell": 255, "r2SCAN_relaxations_in_the_main_cell": 33, "HSE06_relaxations": 10}, "host_crystal": {"lattice": "relaxed in r²SCAN", "primitive_cell_Å": ["2.6945 -2.6945 0.0000", "-2.6945 0.0000 -2.6945", "2.6945 2.6945 0.0000"], "atoms_Å": ["Zn 0.0000 0.0000 0.0000", "S 1.3472 -1.3472 -1.3472"], "static_permittivity_in_r2SCAN_xx_yy_zz": [8.5, 8.5, 8.5], "supercells": {"small": {"atoms": 64, "nearest_image_Å": 10.8}, "main": {"atoms": 216, "nearest_image_Å": 16.2, "matrix": [[-3, 0, 3], [-3, 0, -3], [-3, -6, -3]], "k_point": [0.23, -0.23, -0.25]}, "large": {"atoms": 512, "nearest_image_Å": 21.6}}}, "notes_on_the_results": {"notes_with_values_in_HSE06_unless_they_name_another_method": ["Na_Zn(0) has a state whose carrier is too diffuse for this cell (35% of it is on the far half of the atoms), which isn't counted. As the cell gives it, it would be stable by up to 0.18 eV, so a level near that band may be missing."]}, "run_times": ["search of many r²SCAN relaxations, four at a time, in the small cell, 12 runs (63 to 64 atoms): 231 to 1,312 s each on 16 vCPUs (AMD EPYC).", "r²SCAN relaxation, in the main cell, 35 runs: 4 to 12 s each on one H100.", "HSE06 band edges, in the primitive cell (2 atoms): 10 s on 32 vCPUs (AMD EPYC).", "r²SCAN band edges, in the primitive cell, 2 runs (2 atoms): 5 to 21 s each on 32 vCPUs (AMD EPYC).", "HSE06 relaxation, in the main cell, 11 runs: 10 to 29 s each on one H100.", "r²SCAN relaxation, in the large cell, 3 runs: 10 to 16 s each on one H100."]}